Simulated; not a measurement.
{"material": "amorphous SiO₂/largely crystalline HfO₂ with an oxide layer of 50% C and 50% Sr", "family": "dipole layers between amorphous silica and largely crystalline hafnia", "design": {"dopant": "C", "codopant": "Sr", "share": 50}, "added_cations_1e14_per_cm2": {"C": 3.63, "Sr": 3.63}, "method": "Learned potentials made this structure. NEP89 quenched the two films, and PET-MAD relaxed them, and then, with every mass set to 25 u, melted the middle of the stack at 5000 K, held it at 3200 K for 4.5 ps, cooled it to 1400 K in 9 ps and then to 100 K, and relaxed it. r²SCAN at 500 eV (PAW, Γ point, dipole correction) then relaxed it for up to 12 steps, towards 0.12 eV/Å. Atoms tagged 0 stayed where the potentials put them, and those tagged 2 moved as one body. The undoped stacks' and crystalline oxides' values were calculated beforehand in the DFT code, with the same PAW files. A threshold shift is the vacuum step of a blank, which is the same stack with a layer of HfO₂, less this stack's. In trials with C alone, no chain of bonds joined the silica to the hafnia in 12 of 16 cells. The shift of such a cell is that of two separate faces with the oxide between them, and not of a bonded gate stack. About half of the carbon was free CO₂.", "check_against_measurements": "This method missed its check: for six elements, differences between mean shifts were 0.32 V off, where 0.25 was allowed and predicting no change gives 0.44. That supports a large change's direction, and not its size. The other quantities are unchecked. No measured shift was compared for C. Measured with Sr alone, in other stacks: the most negative of five caps of unknown dose (Kirsch et al., Applied Physics Letters, 2008), whose shifts were 0.25 to 0.6 V in size (Sivasubramani et al., VLSI Symposium 2007).", "limits": "There is no silicon channel, gate metal or fixed charge, and the layer was put at the interface by hand. The potentials have no explicit long-range electrostatics. PET-MAD's energies favour large dipoles more than r²SCAN's do, so it probably exaggerates differences between layers. The slab's free faces can set its gap. The melt's height is fixed by an assumed volume for each oxide, which the added thickness mostly repeats.", "note": "This is one small glass. Its step scatters from glass to glass by 0.6 to 1.2 V, depending on the layer, so only the mean of many is a prediction. A state's shares are as the DFT code divides it among the atoms, and another division would give other shares.", "zero_of_the_shifts": "The blank only adds HfO₂ to HfO₂, which should shift nothing, yet its vacuum step lies 0.26 ± 0.05 V from that of the stack with no layer, for an unknown cause. So the zero of these shifts is unsure by about that much, and those from the blank were mostly more negative than the measured ones.", "threshold_shift_of_all_cells_V": {"mean": -0.908, "standard_error": 0.102, "cells": 125, "mean_from_the_stack_with_no_layer": -0.639}, "r2SCAN": {"vacuum_step_hafnia_less_silica_eV": 0.214, "slab_gap_eV": 3.869, "highest_filled_state_shares": {"Si": 0.0, "O": 0.94, "Hf": 0.05, "C": 0.0, "Sr": 0.0}, "lowest_empty_state_shares": {"Si": 0.24, "O": 0.68, "Hf": 0.0, "C": 0.0, "Sr": 0.08}, "threshold_shift_V": -1.74, "largest_force_left_eV_per_angstrom": 1.134, "dopants": {"C": {"effective_coordination_number": 2.7, "oxygen_bond_angstrom": 1.253, "share_of_its_oxygens_on_Si": 0.09, "share_of_its_oxygens_on_Hf": 0.55}, "Sr": {"effective_coordination_number": 5.06, "oxygen_bond_angstrom": 2.519, "share_of_its_oxygens_on_Si": 0.35, "share_of_its_oxygens_on_Hf": 0.48}}, "Si_O_Si_bridges": 47, "oxygens_on_one_Si": 3, "O_O_bonds": 0}, "structure_from_the_learned_potentials": {"cell_angstrom": [10.5, 10.5, 30.0], "elements": "Si Si O O Si O Si O Si Si O O O O O O Si O O Si O O Si O O O O O Si O O O O Si O O Si Si O O Si O Si Si O O Si Si O O O O O O Si O O O O O O O Si O O Si O Si Si O O Si O O O Hf Hf O Hf Hf O Hf Hf O O O O O O Hf O O O O O O O O O Hf Hf O O O Hf Hf O O O Hf O O O O Hf O Hf O O Hf Hf O Hf Hf Hf Hf O O O O O Hf O Hf O O O O O Hf O O O Hf C Sr Sr O Sr O O O Sr O O O O O O O C C C O", "tags": "10101111000111100010000110110000000110011110001110101001110001100001000111221222111212212211122122212112111212222121112212112121112222112121112211111111111111111111", "positions_angstrom": [[0.856, 3.97, 11.972], [3.743, 7.962, 6.308], [9.563, 7.399, 13.526], [6.683, 7.696, 8.203], [9.275, 6.446, 12.342], [1.192, 7.816, 9.64], [6.262, 9.547, 12.145], [2.721, 5.626, 9.375], [7.82, 4.75, 7.361], [2.595, 2.684, 7.637], [5.491, 1.182, 6.474], [5.23, 0.095, 12.912], [4.993, 5.416, 12.644], [8.704, 1.419, 11.252], [6.045, 9.783, 10.532], [7.615, 5.301, 8.879], [2.109, 6.927, 8.617], [10.08, 1.79, 8.474], [6.095, 6.661, 10.597], [6.416, 6.373, 9.087], [4.412, 10.348, 8.436], [3.906, 3.559, 7.957], [4.159, 0.345, 6.9], [7.812, 9.79, 12.518], [3.588, 2.628, 16.798], [9.396, 4.462, 7.198], [4.335, 2.767, 12.742], [4.286, 1.15, 10.734], [6.806, 7.455, 6.591], [1.114, 6.364, 7.485], [6.284, 1.548, 8.971], [2.072, 2.208, 9.074], [2.573, 7.153, 5.456], [4.028, 4.717, 9.078], [5.128, 5.672, 8.425], [0.287, 3.481, 10.467], [10.07, 8.131, 9.793], [6.64, 1.864, 7.405], [7.368, 5.939, 6.336], [2.401, 4.518, 12.06], [1.071, 1.058, 12.432], [10.163, 4.999, 12.369], [9.121, 10.473, 11.779], [9.496, 8.738, 6.663], [3.752, 9.564, 6.008], [1.523, 3.654, 6.964], [4.113, 1.178, 12.354], [0.622, 2.049, 9.699], [4.515, 4.093, 10.489], [0.493, 5.216, 5.268], [7.667, 5.826, 12.408], [6.892, 3.44, 7.128], [0.802, 2.62, 12.875], [9.544, 8.254, 8.224], [1.056, 6.641, 5.893], [9.441, 6.926, 10.74], [9.643, 9.477, 10.571], [0.938, 0.946, 10.812], [3.296, 7.754, 7.872], [2.926, 1.389, 6.747], [8.011, 1.134, 7.008], [10.359, 0.094, 12.912], [4.028, 4.216, 12.048], [10.473, 7.84, 5.711], [5.292, 7.533, 5.976], [9.605, 1.288, 6.98], [10.063, 10.273, 6.598], [5.273, 0.437, 9.674], [0.107, 3.94, 6.26], [7.954, 8.522, 6.121], [10.096, 2.412, 5.871], [6.166, 6.489, 12.204], [3.279, 5.796, 20.83], [0.421, 7.441, 18.994], [1.932, 4.03, 22.915], [8.652, 0.528, 24.297], [7.136, 2.293, 19.517], [4.65, 7.534, 22.721], [3.405, 0.531, 24.306], [6.066, 2.28, 23.196], [8.291, 0.721, 19.051], [1.683, 9.098, 19.09], [1.84, 5.775, 19.219], [9.903, 4.033, 22.711], [0.476, 2.283, 20.998], [9.902, 0.532, 22.715], [4.701, 2.284, 24.673], [5.779, 9.327, 21.078], [4.651, 0.534, 22.719], [0.819, 5.781, 23.197], [6.017, 7.558, 19.222], [8.179, 3.948, 19.061], [7.339, 9.173, 17.253], [9.9, 7.532, 22.712], [1.931, 7.533, 22.916], [0.557, 0.279, 19.03], [9.949, 2.283, 24.671], [7.509, 9.282, 24.72], [7.509, 5.776, 24.726], [7.032, 9.497, 19.121], [6.066, 9.281, 23.198], [2.975, 9.949, 17.546], [3.144, 4.185, 18.981], [2.259, 2.281, 24.732], [9.817, 7.522, 20.667], [9.784, 0.573, 20.535], [8.534, 5.983, 20.453], [2.26, 9.281, 24.731], [0.599, 9.216, 21.066], [3.404, 7.531, 24.308], [7.181, 0.53, 22.905], [4.651, 4.038, 22.721], [1.931, 0.531, 22.918], [3.268, 9.501, 20.4], [0.818, 2.28, 23.2], [3.355, 2.168, 20.508], [6.953, 5.665, 19.282], [5.807, 5.677, 21.016], [9.95, 9.277, 24.671], [8.655, 7.527, 24.298], [9.749, 4.011, 20.53], [7.508, 2.278, 24.72], [4.478, 0.559, 20.658], [4.432, 7.579, 20.532], [0.818, 9.28, 23.2], [4.059, 4.68, 17.232], [7.181, 4.031, 22.906], [8.517, 2.295, 20.946], [0.438, 4.264, 18.979], [5.111, 3.673, 15.65], [7.178, 7.529, 22.913], [3.404, 4.03, 24.307], [9.95, 5.778, 24.668], [8.654, 4.028, 24.296], [0.558, 5.771, 21.084], [10.168, 5.432, 16.04], [4.701, 5.782, 24.683], [7.457, 6.177, 17.254], [2.258, 5.781, 24.727], [4.333, 4.009, 20.61], [3.058, 7.477, 19.017], [8.597, 9.08, 20.342], [4.703, 9.283, 24.677], [6.064, 5.778, 23.204], [4.622, 2.51, 15.971], [9.221, 7.964, 15.935], [1.774, 2.243, 18.544], [2.619, 0.717, 12.812], [8.172, 3.571, 10.905], [0.499, 3.28, 16.236], [5.616, 4.082, 18.881], [2.378, 5.59, 17.14], [5.22, 9.525, 16.024], [6.769, 7.187, 15.388], [5.077, 1.42, 15.599], [2.809, 9.267, 15.416], [5.837, 2.371, 21.08], [5.712, 0.636, 19.035], [1.125, 8.951, 16.897], [5.915, 8.028, 12.683], [6.512, 6.558, 16.44], [0.112, 4.372, 16.177], [2.292, 9.387, 16.536], [5.28, 6.297, 16.778]]}, "structure_after_r2SCAN": {"cell_angstrom": [10.5, 10.5, 30.0], "elements": "Si Si O O Si O Si O Si Si O O O O O O Si O O Si O O Si O O O O O Si O O O O Si O O Si Si O O Si O Si Si O O Si Si O O O O O O Si O O O O O O O Si O O Si O Si Si O O Si O O O Hf Hf O Hf Hf O Hf Hf O O O O O O Hf O O O O O O O O O Hf Hf O O O Hf Hf O O O Hf O O O O Hf O Hf O O Hf Hf O Hf Hf Hf Hf O O O O O Hf O Hf O O O O O Hf O O O Hf C Sr Sr O Sr O O O Sr O O O O O O O C C C O", "tags": "10101111000111100010000110110000000110011110001110101001110001100001000111221222111212212211122122212112111212222121112212112121112222112121112211111111111111111111", "positions_angstrom": [[0.885, 3.943, 11.936], [3.743, 7.962, 6.308], [9.497, 7.467, 13.255], [6.683, 7.696, 8.203], [9.293, 6.382, 12.178], [1.221, 7.854, 9.611], [6.285, 9.52, 12.06], [2.714, 5.62, 9.362], [7.82, 4.75, 7.361], [2.595, 2.684, 7.637], [5.491, 1.182, 6.474], [5.225, 0.03, 12.83], [4.978, 5.361, 12.595], [8.726, 1.378, 11.202], [6.108, 9.793, 10.46], [7.615, 5.301, 8.879], [2.109, 6.927, 8.617], [10.08, 1.79, 8.474], [6.117, 6.606, 10.628], [6.416, 6.373, 9.087], [4.412, 10.348, 8.436], [3.906, 3.559, 7.957], [4.159, 0.345, 6.9], [7.808, 9.792, 12.496], [2.919, 2.66, 15.827], [9.396, 4.462, 7.198], [4.315, 2.726, 12.633], [4.279, 1.109, 10.71], [6.806, 7.455, 6.591], [1.114, 6.364, 7.485], [6.284, 1.548, 8.971], [2.072, 2.208, 9.074], [2.573, 7.153, 5.456], [4.028, 4.717, 9.078], [5.128, 5.672, 8.425], [0.288, 3.462, 10.445], [10.096, 8.113, 9.771], [6.64, 1.864, 7.405], [7.368, 5.939, 6.336], [2.419, 4.492, 12.002], [1.074, 1.024, 12.409], [10.232, 4.996, 12.336], [9.129, 10.442, 11.763], [9.496, 8.738, 6.663], [3.752, 9.564, 6.008], [1.523, 3.654, 6.964], [4.106, 1.137, 12.336], [0.621, 2.03, 9.699], [4.522, 4.048, 10.444], [0.493, 5.216, 5.268], [7.753, 5.697, 12.21], [6.892, 3.44, 7.128], [0.834, 2.592, 12.833], [9.544, 8.254, 8.224], [1.056, 6.641, 5.893], [9.499, 6.824, 10.583], [9.641, 9.421, 10.579], [0.939, 0.913, 10.787], [3.296, 7.754, 7.872], [2.926, 1.389, 6.747], [8.011, 1.134, 7.008], [10.355, 0.081, 12.892], [4.036, 4.189, 11.991], [10.473, 7.84, 5.711], [5.292, 7.533, 5.976], [9.605, 1.288, 6.98], [10.063, 10.273, 6.598], [5.28, 0.43, 9.662], [0.107, 3.94, 6.26], [7.954, 8.522, 6.121], [10.096, 2.412, 5.871], [6.226, 6.432, 12.352], [2.751, 5.703, 19.961], [-0.159, 7.353, 18.086], [1.414, 3.926, 22.029], [8.134, 0.425, 23.411], [6.611, 2.169, 18.621], [4.132, 7.431, 21.836], [2.887, 0.428, 23.42], [5.548, 2.177, 22.31], [7.751, 0.587, 18.168], [1.148, 9.009, 18.238], [1.28, 5.685, 18.36], [9.385, 3.93, 21.825], [-0.056, 2.185, 20.089], [9.384, 0.428, 21.829], [4.183, 2.181, 23.787], [5.268, 9.22, 20.171], [4.133, 0.431, 21.833], [0.301, 5.678, 22.311], [5.428, 7.423, 18.316], [7.614, 3.843, 18.185], [6.792, 8.925, 16.411], [9.382, 7.429, 21.826], [1.413, 7.43, 22.031], [0.007, 0.186, 18.141], [9.431, 2.18, 23.785], [6.991, 9.178, 23.835], [6.99, 5.673, 23.84], [6.49, 9.376, 18.263], [5.548, 9.178, 22.313], [2.472, 9.856, 16.688], [2.578, 4.101, 18.117], [1.74, 2.178, 23.846], [9.286, 7.418, 19.801], [9.25, 0.47, 19.654], [8.011, 5.886, 19.551], [1.742, 9.178, 23.845], [0.078, 9.107, 20.166], [2.886, 7.428, 23.422], [6.663, 0.427, 22.019], [4.133, 3.935, 21.835], [1.413, 0.428, 22.032], [2.753, 9.41, 19.523], [0.3, 2.177, 22.314], [2.839, 2.066, 19.611], [6.403, 5.577, 18.427], [5.293, 5.572, 20.152], [9.432, 9.174, 23.785], [8.137, 7.424, 23.412], [9.199, 3.909, 19.646], [6.99, 2.175, 23.834], [3.963, 0.466, 19.777], [3.883, 7.487, 19.664], [0.299, 9.177, 22.314], [3.523, 4.624, 16.409], [6.663, 3.928, 22.02], [7.986, 2.177, 20.046], [-0.126, 4.171, 18.089], [4.857, 3.454, 15.157], [6.66, 7.426, 22.027], [2.886, 3.927, 23.422], [9.432, 5.675, 23.782], [8.136, 3.925, 23.41], [0.034, 5.675, 20.186], [9.449, 5.217, 15.429], [4.183, 5.678, 23.797], [6.864, 6.002, 16.347], [1.74, 5.678, 23.842], [3.792, 3.917, 19.745], [2.492, 7.379, 18.153], [8.059, 8.957, 19.464], [4.185, 9.18, 23.791], [5.546, 5.675, 22.318], [4.098, 2.403, 15.271], [8.862, 7.798, 15.489], [1.23, 2.15, 17.694], [2.614, 0.657, 12.758], [8.151, 3.535, 10.843], [-0.285, 3.034, 15.549], [5.034, 4.068, 18.005], [1.852, 5.523, 16.26], [4.679, 9.377, 15.252], [6.548, 6.462, 14.206], [4.428, 1.255, 14.928], [2.338, 8.986, 14.628], [5.313, 2.269, 20.176], [5.176, 0.511, 18.129], [0.621, 8.841, 16.081], [5.877, 8.043, 12.579], [6.048, 6.198, 15.373], [-0.641, 4.14, 15.543], [1.802, 9.223, 15.717], [4.79, 6.17, 15.592]]}, "run_times": ["melt and quench of 2 cells with the learned potential PET-MAD, 64 runs (164 atoms): 3,120 to 6,365 s each on 4 vCPUs (AMD EPYC, Intel Xeon).", "r²SCAN relaxation, 126 runs (164 atoms): 110 to 1,113 s each on 16 vCPUs (AMD EPYC, Intel Xeon).", "HSE06 single point, 4 runs (164 atoms): 417 to 576 s each on 16 vCPUs (AMD EPYC)."]}